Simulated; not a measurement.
{"formula": "RbDy(SO4)2", "space_group": "Pnna", "property": "electric field gradients and quadrupole couplings", "method": {"name": "r²SCAN", "program": "our DFT code", "known_error": "In our tests on 74 crystals, 83 quadrupole couplings of various elements lay typically 10% from the measured ones, and within 25% four times in five, though small ones can be far off."}, "notes": ["The gradients are for atoms at rest. Vzz is the tensor's principal value of largest size. A coupling is the size of eQVzz/h, for the isotope's tabulated quadrupole moment Q (Stone, IAEA, INDC(NDS)-0833, 2021). A site's number counts its element's sites in the structure's order.", "Any hyperfine field from the 4f moments of Dy is left out.", "The remaining notes are on the crystal's structure and ground state.", "Dy is calculated as trivalent, with its 4f electrons held in the core, so their moment and levels are left out. Its PAW file is pslibrary's, regenerated with an added f projector that was set by agreement with VASP.", "The gap in r²SCAN is usually too narrow, but the 4f levels that are left out, above all Pr's and Tb's, can really lie inside a wide gap, and make the real one narrower still."], "caution": "The crystal's structure or ground state is in some doubt; see the notes after the results.", "values": {"sites": {"Rb": {"Vzz_1e21_V_per_m2": 2.08, "asymmetry": 0.77, "Vzz_axis": "at 75° to its shortest bond (to O)", "isotope": "87Rb", "quadrupole_coupling_size_MHz": 6.72, "highest_NQR_line_MHz": 3.68}, "Dy": {"Vzz_1e21_V_per_m2": null}, "S": {"Vzz_1e21_V_per_m2": 0.66, "asymmetry": 0.33, "isotope": "33S", "quadrupole_coupling_size_MHz": 1.1, "highest_NQR_line_MHz": 0.562}, "O1": {"Vzz_1e21_V_per_m2": 13.5, "asymmetry": 0.22, "isotope": "17O", "quadrupole_coupling_size_MHz": 8.33, "highest_NQR_line_MHz": 2.47}, "O2": {"Vzz_1e21_V_per_m2": 12.9, "asymmetry": 0.21, "isotope": "17O", "quadrupole_coupling_size_MHz": 8.0, "highest_NQR_line_MHz": 2.38}, "O3": {"Vzz_1e21_V_per_m2": 13.6, "asymmetry": 0.15, "isotope": "17O", "quadrupole_coupling_size_MHz": 8.43, "highest_NQR_line_MHz": 2.52}, "O4": {"Vzz_1e21_V_per_m2": 13.1, "asymmetry": 0.15, "isotope": "17O", "quadrupole_coupling_size_MHz": 8.12, "highest_NQR_line_MHz": 2.42}}}, "structure": {"cell": {"a": 9.452, "b": 13.152, "c": 5.303}, "sites": [["Rb", "4d", 0.0778, 0.25, 0.25], ["Dy", "4c", 0.25, 0, 0.6722], ["S", "8e", 0.086, 0.5845, 0.2645], ["O", "8e", 0.0655, 0.1124, 0.7819], ["O", "8e", 0.1011, 0.0234, 0.3125], ["O", "8e", 0.153, 0.6017, 0.5126], ["O", "8e", 0.1572, 0.6446, 0.0641]], "relaxed_in": "r²SCAN", "starting_structure": "a calculated one from the Materials Project"}, "ground_state": {"method": "r²SCAN", "program": "our DFT code", "energy_above_hull_meV_per_atom": 0, "magnetic_order_without_4f_moments": "none"}, "notes_on_the_results": {"notes": ["In 10²¹ V/m², Vzz comes out as +9.64 (asymmetry 0.58) at Dy. That isn't given as a value, since the 4f electrons are frozen as a round shell, which leaves out their own gradient.", "The remaining notes are on the crystal's structure and ground state.", "Learned potentials relaxed some other structures of this formula and put them higher, and DFT didn't calculate them, so one may still be lower."]}, "run_times": {"this_property": ["Our DFT code, r²SCAN single point with electric field gradients (48 atoms, 60 k-points): 17 s on 16 vCPUs (AMD EPYC)."]}}